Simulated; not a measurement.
{"formula": "KCuO", "space_group": "I4/mmm", "property": "Seebeck coefficient against doping and temperature", "of": {"carriers": "holes"}, "method": {"name": "Boltzmann equation at a constant relaxation time, on HSE06's bands with spin–orbit coupling", "program": "The DFT code and BoltzTraP2 26.3.1", "known_error": "In our only tests with gaps over 1 eV in r²SCAN, on three oxides and TiCoSb, whose gaps reach 2.2 eV, it fell short of all 14 measured coefficients, typically by a third. Our tests had bands that were fitted to HSE06's levels at fewer k-points."}, "notes": ["Each mass is that of one parabolic band with as many holes and the same conductivity or Seebeck coefficient.", "The values without an axis are for grains of all orientations side by side.", "While one sign of carrier conducts, the coefficient depends on how the relaxation time changes with energy, and not on its length. The second set of values has scattering in proportion to the density of states, which in doped crystals missed measurements by more, nearly always falling short, and sometimes had the wrong sign.", "Doping only moves the Fermi level in the static crystal's bands, which is crude at 10²¹ per cm³. Phonon drag and polarons are left out, and whether the crystal can be so doped or so heated isn't calculated.", "The remaining notes are on the crystal's structure and ground state.", "r²SCAN puts Cu's and Ag's filled d levels too high, so such a compound's gap is typically 0.8 to 1.5 eV too narrow, and can close."], "caution": "Some of these results are doubtful; see the notes after them.", "structure": {"cell": {"a": 9.246, "c": 5.487}, "sites": [["K", "8i", 0.3105, 0, 0], ["Cu", "8h", 0.3609, 0.3609, 0], ["O", "8j", 0.2218, 0.5, 0]], "relaxed_in": "r²SCAN", "starting_structure": "a measured one from the Crystallography Open Database"}, "values": {"net_doping_per_cm3": [1e+18, 1e+19, 1e+20, 1e+21], "seebeck_coefficient_microvolt_per_K": {"300 K": [652, 455, 273, 142], "600 K": [792, 593, 397, 212], "900 K": [838, 639, 441, 246]}, "seebeck_coefficient_with_scattering_by_density_of_states_microvolt_per_K": {"300 K": [530, 332, 144, 20], "600 K": [675, 477, 282, 116], "900 K": [762, 564, 368, 189]}, "seebeck_coefficient_by_axis_microvolt_per_K": {"a": {"300 K": [596, 398, 212, 75], "600 K": [747, 549, 354, 185], "900 K": [837, 638, 442, 258]}, "c": {"300 K": [728, 530, 342, 176], "600 K": [816, 618, 420, 224], "900 K": [838, 640, 441, 241]}}, "conductivity_over_relaxation_time_1e18_per_ohm_m_s": {"300 K": [0.0075, 0.075, 0.68, 4.7], "600 K": [0.0043, 0.043, 0.42, 3.7], "900 K": [0.0033, 0.033, 0.33, 3.1]}, "conductivity_over_relaxation_time_by_axis_1e18_per_ohm_m_s": {"a": {"300 K": [0.0065, 0.064, 0.55, 2.4], "600 K": [0.0023, 0.023, 0.22, 1.7], "900 K": [0.0016, 0.016, 0.16, 1.4]}, "c": {"300 K": [0.0096, 0.096, 0.96, 9.4], "600 K": [0.0082, 0.082, 0.82, 7.9], "900 K": [0.0068, 0.068, 0.67, 6.5]}}, "fermi_level_below_the_valence_band_top_eV": {"300 K": [-0.12, -0.06, 0.0, 0.07], "600 K": [-0.34, -0.22, -0.1, 0.03], "900 K": [-0.58, -0.4, -0.22, -0.03]}, "conductivity_mass_in_electron_masses": {"300 K": [3.7, 3.8, 4.1, 6.0], "600 K": [6.6, 6.6, 6.7, 7.5], "900 K": [8.5, 8.5, 8.6, 9.1]}, "seebeck_mass_in_electron_masses": {"300 K": [3.4, 3.4, 3.8, 5.6], "600 K": [5.0, 5.0, 5.1, 5.3], "900 K": [4.8, 4.8, 4.8, 4.7]}, "highest_power_factor_over_relaxation_time_1e10_W_per_m_K2_s": {"300 K": 9.5, "600 K": 17, "900 K": 19}, "doping_at_that_power_factor_per_cm3": {"300 K": 1e+21, "600 K": 1e+21, "900 K": 1e+21}, "seebeck_coefficient_at_that_power_factor_microvolt_per_K": {"300 K": 142, "600 K": 212, "900 K": 246}, "gap_of_these_bands_eV": 2.83}, "ground_state": {"method": "r²SCAN", "program": "dft", "energy_above_hull_meV_per_atom": 0, "magnetic_order": "none"}, "notes_on_the_results": {"notes": ["HSE06's levels were calculated at every k-point. A rough fit to them, from r²SCAN's bands, served only to choose the first of those k-points.", "The bands have a gap of 2.83 eV, against a gap of 1.60 eV in r²SCAN with spin–orbit coupling.", "Within 0.3 eV of their top, the valence bands have maxima at Γ (one valley), at the zone-boundary point k = (1, 0, 0) (one valley, 0.06 eV lower) and at the zone-boundary point k = (0.5, 0.5, 0) (one valley, 0.13 eV lower). Here k is in the reciprocal axes of the conventional cell. Valleys with a barrier of under 15 meV between them count as one. Where two bands cross, the interpolation can make the crossing look like a valley.", "The sums count the calculated bands' states within 1.2 eV of the band edges, with BoltzTraP2's limit on the Fermi function's argument (fd._FD_XMAX) set to 60. For the second set, our script finds the mean squared velocity at each energy in bins of 0.005 meV, on up to eight randomly shifted k-meshes.", "BoltzTraP2 interpolated the bands from 113 k-points that symmetry leaves distinct, and misses further points near the edges by about 1 meV. As a check, the sums were repeated with those further points in the interpolation, with other random shifts. That changes the given tables of Seebeck coefficients and conductivities by 2% or less, with a coefficient's size taken as at least 86 μV/K and at most 500.", "The highest power factor is sought among the dopings of 10¹⁷ to 10²¹ per cm³ that give the coefficient the carriers' own sign, and leave the Fermi level within 0.5 eV of the gap. At 300, 600 and 900 K it is still rising at one of those limits."]}, "run_times": {"this_property": ["r²SCAN+SOC single point with band energies, 6 runs (12 atoms, 45 k-points): from 8 s (bands at 6 k-points) to 34 s (bands at 89 k-points) on 16 vCPUs (AMD EPYC), summing to 97 s.", "Gaussian-process model of a hybrid's correction to the bands, 5 runs: 1 to 2 s each on 4 vCPUs (AMD EPYC), summing to 7 s.", "HSE06+SOC single point with band energies, 5 runs (12 atoms, 3×3×3 k-mesh, light settings): from 71 s (bands at 9 k-points) to 2.1 min (bands at 12 k-points) on 16 vCPUs (AMD EPYC), summing to 7.2 min.", "HSE06+SOC single point with band energies, 3 runs (12 atoms, 3×3×3 k-mesh, light settings): from 8.0 min (bands at 59 k-points) to 11 min (bands at 60 k-points) on 16 vCPUs (Intel Xeon), summing to 28 min.", "BoltzTraP2, band interpolation and Boltzmann transport, 2 runs (12 atoms, 9 bands): 16 s (149 irreducible k-points) and 23 s (113 irreducible k-points) on 4 vCPUs (AMD EPYC).", "BoltzTraP2, band interpolation and search for valleys (12 atoms, 9 bands, 113 irreducible k-points): 3 s on 4 vCPUs (AMD EPYC).", "Together these used 9.9 vCPU-hours."]}}